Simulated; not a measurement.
{"formula": "Ba2ZnSb2", "space_group": "Ibam", "property": "point defect", "of": {"defect": "Zn on Sb's site"}, "method": {"name": "r²SCAN+rVV10 supercell at one k-point, searched from several starting structures in PBEsol, corrected for its size, and set against HSE06's band edges", "program": "VASP 6.6.1, with our DFT code for the band edges and the permittivity, and pydefect 0.10.1 for the correction", "known_error": "This sort of defect wasn't checked systematically, but donors' levels deeper than 0.1 eV were 0.4 eV from measured ones on average, and anion vacancies' 0.6 eV; formation energies were 0.5 eV off for Schottky and Frenkel pairs, nearly all in halides, and a like calculation of neutral oxygen vacancies was 0.8 eV off."}, "notes": ["Charges from +3 to −3 were calculated, in a supercell of 50 atoms whose images lie 13.1 Å apart. There, at one mean-value k-point, away from Γ, VASP relaxed 23 defect structures with PBEsol, and then, with r²SCAN+rVV10, the best at each charge that the defect held. A relaxation stops, often at its first step in the second functional, once it is predicted to gain under 4 meV more in the first or 8 meV in the second, and that gain is counted. One that runs out of steps may have up to 50 meV left. The size correction (after Kumagai and Oba) uses a static permittivity of 16 to 23 by axis.", "The remaining notes are on the crystal's structure and ground state.", "Without spin–orbit coupling, a narrow gap in r²SCAN+rVV10 of a compound of Sb, Te, Hg or Tl can be too wide as well as too narrow.", "With spin–orbit coupling a gap in r²SCAN+rVV10 is usually too narrow, so it needn't be nearer the real one than the gap without."], "caution": "Some of these results are doubtful; see the notes after them.", "values": {"host_band_gap_eV": 0.8, "stable_charges": [2, 1, 0, -1], "transition_levels": [{"charges": "+2/+1", "above_valence_band_eV": 0.12, "below_conduction_band_eV": 0.68}, {"charges": "+1/0", "above_valence_band_eV": 0.46, "below_conduction_band_eV": 0.34}, {"charges": "0/-1", "above_valence_band_eV": 0.62, "below_conduction_band_eV": 0.18}], "formation_energy_with_fermi_level_at_valence_band_top_eV": {"+3": 1.45, "+2": 1.24, "+1": 1.36, "0": 1.82, "-1": 2.44, "-2": 3.44}, "formation_energy_with_fermi_level_in_mid_gap_eV": 1.76, "growth_for_these_energies": {"favours_the_defect": "most", "chemical_potentials_from_elements_at_0_K_eV": {"Zn": -0.13, "Sb": -1.27}, "in_equilibrium_with": ["solid Ba₅Sb₄ from the Materials Project", "solid BaZn₁₃ from the Materials Project"]}, "opposite_growth": {"chemical_potentials_from_elements_at_0_K_eV": {"Zn": -0.3, "Sb": -0.2}, "in_equilibrium_with": ["solid Ba₂Sb₃ from the Materials Project"], "adds_to_formation_energy_eV": 1.24}, "unpaired_electrons": {"+2": 1, "+1": null, "0": 1, "-1": 0}, "capture_of_a_carrier": {"charge_before": 0, "captures": "hole", "zero_phonon_line_eV": 0.46, "relaxation_energy_eV": 0.24, "mean_phonon_energy_meV": 11, "huang_rhys_factor": 21.4, "classical_barrier_to_nonradiative_capture_eV": 0.05, "emission_peak_if_radiative_eV": null, "emission_width_at_300_K_eV": null}}, "structure": {"cell": {"a": 7.197, "b": 14.161, "c": 6.966}, "sites": [["Ba", "8j", 0.2038, 0.3632, 0], ["Zn", "4a", 0, 0, 0.25], ["Sb", "8j", 0.2054, 0.1104, 0]], "relaxed_in": "r²SCAN+rVV10", "starting_structure": "a measured one from the Crystallography Open Database"}, "ground_state": {"method": "r²SCAN+rVV10", "program": "our DFT code", "energy_above_hull_meV_per_atom": 0, "magnetic_order": "none"}, "notes_on_the_results": {"notes": ["Aligned by the mean electrostatic potential, HSE06's valence-band top lies 0.15 eV below r²SCAN+rVV10's, and its conduction-band bottom 0.16 eV above r²SCAN+rVV10's, whose gap is 0.48 eV with the supercell's settings. These values leave out spin–orbit coupling, which narrows the ground state's gap by 0.20 eV. Unless it is said below, a deep level stays put while those edges move, so its depth changes by that edge's shift.", "At a charge of −1, it has 2 Zn at 2.60 Å and 6 Ba at 3.44 to 3.65 Å, where Sb had 2 Zn at 2.77 Å and 6 Ba at 3.56 to 3.63 Å. At a charge of 0, with one unpaired electron and 68% of the atoms' spin on three Zn and four Sb, it has 2 Zn at 2.62 to 2.66 Å and 6 Ba at 3.56 to 3.69 Å, where Sb had 2 Zn at 2.77 Å and 6 Ba at 3.56 to 3.63 Å. At a charge of +1, it has 2 Zn at 2.67 Å and 6 Ba at 3.57 to 3.74 Å, where Sb had 2 Zn at 2.77 Å and 6 Ba at 3.56 to 3.63 Å. At a charge of +2, with one unpaired electron and 41% of the atoms' spin on one Zn and one Sb, it has 2 Zn at 2.67 Å and 6 Ba at 3.59 to 3.80 Å, where Sb had 2 Zn at 2.77 Å and 6 Ba at 3.56 to 3.63 Å.", "At a charge of 0 the defect can capture a hole from the valence-band top, which frees 0.46 eV. The atoms then move, by 4.4 amu^½ Å in mass-weighted distance, and give 0.24 eV to phonons, so the emission peaks at 0.22 eV. Of that relaxation, 0.07 eV is the correction for the cell's size, mostly for the ions' polarisation beyond it. The motion and its forces are only those within the cell. By the forces that set off that motion, the phonons' mean energy is 11 meV, and so the Huang–Rhys factor is 21. That makes the band 0.12 eV wide at half its height in the cold, and 0.27 eV at 300 K. The two states' parabolas cross 0.05 eV up, which is the classical barrier to capture without light. Any error in HSE06's gap passes into these energies. Stiff modes rule the phonons' mean energy, so the Huang–Rhys factor is a lower bound. By these energies so much of what the capture frees goes to phonons that it would hardly give light, so its peak and width are only for information. In our tests in GaN, this method's emission peaks were 0.15 to 0.9 eV too low.", "The spin isn't settled, since with two unpaired electrons the charge of +1 lies only about 0.04 eV higher than with none. That near the valence-band top, and at so high a charge, (+2/+1) may not lie in the gap at all, given the error of the correction for the cell's size. Not every starting structure settled in the search for a distortion that traps an electron at a charge of +1, so a lower state at a charge of 0 may have been missed.", "At a charge of +3, where it isn't stable, the last carriers may be the band's own, which only so small a cell holds near the defect. The level (+2/+1) lies inside r²SCAN's own valence band, and would leave the gap if it moved with that edge to HSE06's. The charge 0 is stable by only 0.08 eV, which is within this method's error, so it may not be stable at all. Each charge's spin was chosen at a k-point that splits degenerate levels, and in PBEsol unless another came close there, so a higher one may be the true one. Only the nearest neighbours are listed, so longer bonds may be left out."]}, "run_times": {"this_property": ["Our DFT code, r²SCAN single point, 2 runs (10 atoms): 12 s (32 k-points) and 15 s (128 k-points) on 4 vCPUs (AMD EPYC).", "Our DFT code, r²SCAN single point with band energies (10 atoms, 72 k-points, bands at 80 k-points): 10 s on 16 vCPUs (AMD EPYC).", "Our DFT code, r²SCAN single point with band energies, 2 runs (10 atoms): 9 s (48 k-points, bands at 4 k-points) and 18 s (72 k-points, bands at 22 k-points) on 4 vCPUs.", "Our DFT code, HSE06 single point with band energies (10 atoms, 48 k-points, bands at 2 k-points): 3.6 min on 16 vCPUs (AMD EPYC).", "Our DFT code, r²SCAN DFPT Γ-point phonons, permittivity and Born charges with their ground state (10 atoms, 128 k-points, further k-points of its own for the field's response): 8.3 min on 4 vCPUs (Intel Xeon 6975P-C).", "pydefect, finite-size charge corrections, 28 runs: 2 to 4 s each on 4 vCPUs (AMD EPYC), summing to 75 s.", "Its runs, timed or not, include those on the perfect crystal, and any on an element, but not those behind its hull of competing phases."]}}